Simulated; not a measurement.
{"formula": "P3N5", "space_group": "C2/c", "property": "lattice thermal conductivity", "of": {"temperature_K": 600}, "method": {"name": "the phonons' Boltzmann equation with three-phonon, four-phonon and isotope scattering, and wave-like tunnelling between branches, on forces from r²SCAN", "program": "The DFT code, phono3py 4.13 and FourPhonon 1.3, with our own scripts for the force constants", "known_error": "In our test of r²SCAN near 300 K on 44 crystals that are bonded in three dimensions, it lay typically 13% above single crystals' measured values and 50% above polycrystals', and one in ten was off by a factor of 2."}, "notes": ["The conductivity is a mean over directions, for the perfect lattice as it is at 0 K, whether or not that survives to this temperature.", "The force constants were fitted to the forces in 86 randomly displaced supercells, with Born charges found by perturbation theory with r²SCAN.", "The strongest bonds set the cubic forces' share, which says little of a loosely held atom.", "The carriers' medians are weighted by the heat that each mode carries, and that of the free path needn't be the product of the other two. These medians follow whichever modes still carry the heat, so more scattering can raise them.", "Branches are counted from the lowest at each wavevector.", "The phonons' mesh has 450 wavevectors, and a listed mode's share of the heat is that of all its equivalent wavevectors together. The modes nearest Γ also stand for the longer waves that the mesh misses, so their shares, and those of the lowest frequencies, depend on the mesh. The four-phonon rates are sampled at random, so the lifetime and share of a mode that is scattered mostly that way can be far off.", "Tunnelling between branches is in the conductivity, and is left out of the shares of the heat and of the medians.", "The grains' walls are taken to scatter every phonon. The values by axis within one grain have the bulk crystal's tunnelling.", "An element's sites are numbered in the order in which the structure lists them.", "Wavevectors q are in the reciprocal axes of the conventional cell.", "The remaining notes are on the crystal's structure and ground state.", "A measured crystal that otherwise matches it is reported with a distortion to a lower symmetry, which the calculated one lacks.", "The gap in r²SCAN is typically 20 to 30% too narrow, by our tests."], "caution": "Some of these results are doubtful; see the notes after them.", "values": {"conductivity_W_per_m_K": 4.7, "conductivity_by_axis_W_per_m_K": {"a": 6.0, "b": 3.8, "c": 5.5}, "principal_conductivities_W_per_m_K": [3.7, 3.8, 6.6], "isotopically_pure_conductivity_W_per_m_K": 4.7, "conductivity_in_100_nm_grains_W_per_m_K": 4.3, "conductivity_by_axis_within_one_100_nm_grain_W_per_m_K": {"a": 5.5, "b": 3.6, "c": 5.0}, "frequency_below_which_heat_is_carried_in_100_nm_grains_cm-1": {"50%": 222, "90%": 671}, "percent_of_heat_by_the_lowest_three_branches_in_100_nm_grains": 30, "lattice_thermal_diffusivity_mm2_per_s": 1.7, "isochoric_heat_capacity_MJ_per_m3_K": 2.69, "heat_carriers": {"median_free_path_nm": 2.9, "median_speed_km_per_s": 4.1, "median_lifetime_ps": 0.76, "percent_of_heat_capacity_that_carries_half_the_heat": 6.7}, "frequency_below_which_heat_is_carried_cm-1": {"50%": 207, "90%": 646}, "percent_of_heat_by_frequency_cm-1": {"0 to 100": 27, "100 to 200": 21, "200 to 300": 22, "300 to 400": 9, "400 to 500": 5, "500 to 600": 4, "600 to 700": 4, "700 to 800": 3, "800 to 900": 2, "over 900": 4}, "percent_of_heat_by_branch": {"1": 14, "2": 15, "3": 6, "4": 5, "5": 4, "6": 4, "7 to 48": 51}, "modes_that_carry_the_most_heat": [{"branch": 2, "at": "q = (1/5, 0, −1/5)", "equivalent_wavevectors": 2, "frequency_cm-1": 64, "speed_km_per_s": 6.4, "lifetime_ps": 12, "percent_of_heat": 2.6}, {"branch": 2, "at": "q = (1/5, 1/9, −1/5)", "equivalent_wavevectors": 4, "frequency_cm-1": 65, "speed_km_per_s": 5.7, "lifetime_ps": 8.6, "percent_of_heat": 2.3}, {"branch": 1, "at": "q = (0, 0, 1/5)", "equivalent_wavevectors": 2, "frequency_cm-1": 50, "speed_km_per_s": 6.6, "lifetime_ps": 10, "percent_of_heat": 2.2}, {"branch": 2, "at": "q = (0, 0, 1/5)", "equivalent_wavevectors": 2, "frequency_cm-1": 52, "speed_km_per_s": 6.3, "lifetime_ps": 8.8, "percent_of_heat": 1.7}, {"branch": 1, "at": "q = (1/5, 1/9, 0)", "equivalent_wavevectors": 4, "frequency_cm-1": 53, "speed_km_per_s": 5.0, "lifetime_ps": 7.7, "percent_of_heat": 1.6}, {"branch": 2, "at": "q = (0, 1/9, 0)", "equivalent_wavevectors": 2, "frequency_cm-1": 44, "speed_km_per_s": 6.1, "lifetime_ps": 11, "percent_of_heat": 1.4}, {"branch": 2, "at": "q = (0, 1/9, 1/5)", "equivalent_wavevectors": 4, "frequency_cm-1": 64, "speed_km_per_s": 5.9, "lifetime_ps": 3.7, "percent_of_heat": 1.0}, {"branch": 1, "at": "q = (0, 1/9, 0)", "equivalent_wavevectors": 2, "frequency_cm-1": 35, "speed_km_per_s": 5.4, "lifetime_ps": 8.3, "percent_of_heat": 0.9}], "heat_capacity_weighted_anharmonic_linewidth_percent_of_frequency": 3.7, "that_linewidth_without_four_phonon_scattering_percent": 2.1, "cubic_forces_at_classical_thermal_displacements_percent_of_harmonic": 15, "four_phonon_percent_of_heat_carrying_phonons_scattering": 34, "tunnelling_percent_of_conductivity": 22}, "structure": {"cell": {"a": 8.132, "b": 5.863, "c": 9.182, "beta": 115.73}, "sites": [["P", "4e", 0, 0.4825, 0.25], ["P", "8f", 0.134, 0.204, 0.0551], ["N", "4a", 0, 0, 0], ["N", "8f", 0.1315, 0.3612, 0.1914], ["N", "8f", 0.1448, 0.3554, 0.9001]], "relaxed_in": "r²SCAN", "starting_structure": "a calculated one from the Materials Project"}, "ground_state": {"method": "r²SCAN", "program": "dft", "energy_above_hull_meV_per_atom": 0, "magnetic_order": "none"}, "notes_on_the_results": {"notes": ["The direction of the lowest principal value lies 27° from the normal to a and b.", "The conductivity would be 75% higher without four-phonon scattering, and unchanged in the relaxation-time approximation. The rise without four-phonon scattering is more than those collisions' share suggests, partly since it rests on modes with little other scattering, which are sampled coarsely.", "Our own correction for the longest sound waves, which phono3py's mesh samples poorly, gives 6% of the conductivity.", "Tunnelling isn't calculated again for the mean values without four-phonon scattering, with one isotope of each element and in grains, but is held at 1.0 W/(m K).", "By the fitted force constants, the lowest optical mode at Γ is 62 cm⁻¹, with 95% of its kinetic energy on N (45% on N1 and 31% on N2); and the lowest mode of the waves that double the cell, at q = (1/2, 1/2, 0), is 51 cm⁻¹, with 68% of its kinetic energy on N (35% on N2 and 27% on N1) and 32% on P (27% on P2).", "A separate calculation of its harmonic spectrum, by frozen waves, found no imaginary mode at its own wavevectors."]}, "run_times": {"this_property": ["Drawing of randomly displaced supercells: 3 s on 4 vCPUs (Intel Xeon).", "r²SCAN single point, 68 runs: from 6 s (80 atoms, 4 k-points) to 16 s (80 atoms, 6 k-points) on 16 vCPUs, summing to 11 min.", "r²SCAN single point, 22 runs: from 12 s (48 atoms, 6 k-points) to 17 s (48 atoms, 2×2×2 k-mesh) on 4 vCPUs (AMD EPYC), summing to 5.1 min.", "r²SCAN DFPT permittivity and Born charges with their ground state (16 atoms, 50 k-points, further k-points of its own for the field's response): 13 s on 16 vCPUs (AMD EPYC).", "phono3py and FourPhonon, phonon Boltzmann transport with three-phonon scattering and randomly sampled four-phonon processes, after a fit of force constants to given forces (16 atoms, 450 three-phonon q-points): 8.7 min on 16 vCPUs (AMD EPYC).", "Together these used 5.6 vCPU-hours."]}}